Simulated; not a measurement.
{"formula": "CrTiTe4", "space_group": "C2/m", "property": "electric field gradients and quadrupole couplings", "method": {"name": "r²SCAN+rVV10", "program": "dft", "known_error": "In our tests on 74 crystals, none a known magnet or with a U, 83 quadrupole couplings lay typically 10% from the measured ones, but small ones can be far off, and in four salts with nearly degenerate d orbitals Fe's Mössbauer splittings were mostly 1.6 to 3 times too large."}, "notes": ["The gradients are for atoms at rest. Vzz is the tensor's principal value of largest size. A coupling is the size of eQVzz/h, for the isotope's tabulated quadrupole moment Q (Stone, IAEA, INDC(NDS)-0833, 2021). A site's number counts its element's sites in the structure's order.", "Spin–orbit coupling is left out, which can move the gradients at and beside Te. In our tests it moved some heavy elements' by next to nothing, and Bi's in Bi₂Se₃ by over half.", "The gradients are those of the magnetic state, whose order, uneven filling of the orbitals or slight distortion can give a site a gradient or an asymmetry that the structure's symmetry forbids. Where it makes a site's atoms differ, the largest is given. An NQR line leaves out the hyperfine field of that order, which would split it.", "The remaining notes are on the crystal's structure and ground state.", "r²SCAN+rVV10 can give a metal moments that are too large, or that the real one lacks, and can choose the wrong order."], "caution": "Some of these results are doubtful; see the notes after them.", "values": {"sites": {"Cr": {"Vzz_1e21_V_per_m2": 1.77, "asymmetry": 0.92, "isotope": "53Cr", "quadrupole_coupling_size_MHz": 6.42, "highest_NQR_line_MHz": 3.63}, "Ti": {"Vzz_1e21_V_per_m2": -2.25, "asymmetry": 0.18, "Vzz_axis": "at 49° to its shortest bond (to Te)", "isotope": "49Ti", "quadrupole_coupling_size_MHz": 13.5, "highest_NQR_line_MHz": 2.88}, "Te1": {"Vzz_1e21_V_per_m2": -9.61, "asymmetry": 0.94}, "Te2": {"Vzz_1e21_V_per_m2": -11.5, "asymmetry": 0.27}}}, "structure": {"cell": {"a": 14.469, "b": 3.809, "c": 6.501, "beta": 116.09}, "sites": [["Cr", "2a", 0, 0, 0], ["Ti", "2d", 0, 0.5, 0.5], ["Te", "4i", 0.1283, 0, 0.457], ["Te", "4i", 0.3741, 0, 0.0374]], "relaxed_in": "r²SCAN+rVV10", "starting_structure": "a calculated one from the Alexandria database"}, "ground_state": {"method": "r²SCAN+rVV10", "program": "dft", "energy_above_hull_meV_per_atom": 14, "magnetic_order": "ferromagnetic", "kind_of_order_is_decided_in_this_method": false}, "notes_on_the_results": {"notes": ["At Cr, Te1 and Te2, a coarser mesh of k-points may change the gradient by up to a quarter, or by 0.04 × 10²¹ V/m² where it is small.", "Where the asymmetry is near 1, Vzz's sign and axis say little.", "The remaining notes are on the crystal's structure and ground state.", "The magnetic order is undecided, since the lowest states are too close to rank with confidence."]}, "run_times": {"this_property": ["r²SCAN+rVV10 single point with electric field gradients, 2 runs (6 atoms, spin-polarised): 66 s (1,296 k-points) and 1.7 min (3,024 k-points) on 16 vCPUs (AMD EPYC)."]}}